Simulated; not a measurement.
{"formula": "GaSbO4", "space_group": "I4_1md", "property": "second-order optical susceptibility", "method": {"name": "r²SCAN perturbation theory to third order, for the electrons at low frequency with the ions held", "program": "The DFT code, with our own scripts for the figures over directions", "known_error": "In our tests on 17 crystals with gaps over 1.5 eV in r²SCAN, a main entry was typically 15% from the one measured with infrared light and at worst 3 times it, in NaNO₂, and small entries were far rougher."}, "notes": ["The response has local fields but no excitons, and keeps r²SCAN's own gap, which is about 1.7 eV on its k-mesh, though a mesh can miss the band edges.", "d is half of χ⁽²⁾, in Voigt's notation with x, y and z along a, b and c. Symmetry, and Kleinman's at low frequency, gives the entries that aren't listed, and all change sign in the inverted crystal.", "A powder's d is Kurtz and Perry's root mean square over orientations, which ignores phase matching. The largest d is a size, without its sign.", "Miller's ratio is the powder's d over the cube of the mean linear susceptibility.", "The values leave out spin–orbit coupling.", "The remaining notes are on the crystal's structure and ground state.", "The gap in r²SCAN is typically 20 to 30% too narrow, by our tests."], "values": {"powder_d_pm_per_V": 0.16, "largest_d_with_pump_and_harmonic_polarised_alike_pm_per_V": 0.23, "light_polarised_for_that_d": "along c", "d_pm_per_V": {"d33": -0.23, "d31": -0.1}, "refractive_indices_for_light_polarised": {"across c": 1.995, "along c": 2.069}, "miller_ratio_pm_per_V": 0.005}, "structure": {"cell": {"a": 6.509, "c": 6.091}, "sites": [["Ga", "4a", 0, 0, 0], ["Sb", "4a", 0, 0, 0.4858], ["O", "8b", 0, 0.1917, 0.7418], ["O", "8b", 0, 0.1976, 0.2445]], "relaxed_in": "r²SCAN", "starting_structure": "a calculated one from the Open Quantum Materials Database"}, "ground_state": {"method": "r²SCAN", "program": "dft", "energy_above_hull_meV_per_atom": 0, "magnetic_order": "none"}, "run_times": {"this_property": ["r²SCAN DFPT Raman tensors and χ⁽²⁾ with their ground state (12 atoms, 4×4×4 k-mesh, 7×7×7 k-mesh for the density and further k-points of its own for the field's response): 72 s on 16 vCPUs (AMD EPYC)."]}}